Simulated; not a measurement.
{"formula": "HfPd5Zn", "space_group": "P4/mmm", "property": "optical response and colour of a metal", "method": {"name": "r²SCAN", "program": "dft", "known_error": "In our tests on 21 metals, its reflectance near 633 nm missed the measured one by 4 percentage points in the median, but by 19 to 28 in copper, TiN and AuAl₂, and in an earlier test by 38 in VN."}, "notes": ["The spectrum is that of independent particles, without local fields or spin–orbit coupling. The free electrons' damping isn't calculated, but taken as 0.1 eV. The transitions between bands are smeared by 0.1 eV, and their lifetimes, which would smooth peaks and dips, are left out.", "A reflectance is a flat surface's at normal incidence, and the colour is that of its mirror reflection in daylight. They and ε are means over polarisations. The film is free-standing and has that mean ε, and the sunlight is AM1.5G. The sphere is far smaller than the wavelength, and a value for a range is a mean over photon energy.", "The lowest plasmon is taken as the first energy at which ε₁ rises through zero with an ε₂ under 2, or under 5 if that zero is sharp. The strongest peak of energy loss can lie far higher. Over 8 eV ε₁ often grazes zero, so the plasmon can be many eV wide, and another zero could have counted. Its energy hasn't been tested against measurement."], "values": {"unscreened_plasma_energy_of_free_electrons_eV": 4.56, "polarisation_of_plasmon_and_onset": "none, as they are those of the mean ε", "lowest_plasmon_eV": 9.49, "interband_onset_eV": null, "reflectance_percent": {"450 nm": 63, "550 nm": 52, "633 nm": 45, "650 nm": 45}, "permittivity_at_633_nm": {"ε1": 16, "ε2": 16}, "interband_ε2": {"0.5 eV": 30, "0.75 eV": 19, "1 eV": 13, "1.25 eV": 10, "1.5 eV": 11, "2 eV": 16, "3 eV": 21, "5 eV": 7.4}, "colour_CIELAB": {"L*": 77, "a*": -2, "b*": -9, "C*": 9}, "sunlight_absorbed_by_an_opaque_piece_percent": 48, "daylight_through_a_10_nm_film_percent": 18, "width_of_hyperbolic_range_eV": 0.0, "absorption_of_a_small_sphere_in_water_um2_per_um3": {"400 to 700 nm": 8.1, "700 to 1350 nm": 6.7}, "mean_interband_ε2_from_800_to_2500_nm": 16}, "structure": {"cell": {"a": 4.035, "c": 6.897}, "sites": [["Hf", "1a", 0, 0, 0], ["Pd", "1c", 0.5, 0.5, 0], ["Pd", "4i", 0, 0.5, 0.2783], ["Zn", "1d", 0.5, 0.5, 0.5]], "relaxed_in": "r²SCAN", "starting_structure": "a calculated one from the Alexandria database"}, "ground_state": {"method": "r²SCAN", "program": "dft", "energy_above_hull_meV_per_atom": 88, "magnetic_order": "none"}, "notes_on_the_results": {"notes": ["The free electrons' plasma energy is 4.56 eV (4.5 across c and 4.6 along c). The mean ε₁ first rises through zero at 1.15 eV, but with an ε₂ of 13 that is too damped to count as a plasmon. The lowest zero that is sharp, or has little loss, is the plasmon at 9.49 eV.", "Up to 8 eV, the mean ε₂ of the transitions between bands has local peaks of 30 at 0.5 eV and 32 at 2.6 eV. It is already over 1 at 0.3 eV, the lowest energy that is looked at, so no onset is given. A clear window, in which it stays under 1 just above the plasmon, is looked for only where the plasmon lies under 5 eV.", "Between 0.5 and 5 eV, a small sphere of it in water absorbs with its most prominent peak at 1.20 eV, where its cross-section for each volume is 9.5 μm² per μm³ and ε is −1.7 + 9.3i for the polarisation that absorbs most. By 5 eV that cross-section has risen further, to 72. The sphere's plasmon needs ε₁ near −3.5 and a small ε₂.", "From 1.05 eV to 1.23 eV, ε₁ is negative for one polarisation and positive for another. But to count as hyperbolic it has to be larger in size than ε₂ in both, and no such range is 0.05 eV wide. Within that stretch it comes nearest at 1.19 eV, where ε is 3.1 + 13i across c and −2.2 + 9.5i along c."]}, "run_times": {"this_property": ["r²SCAN single point with independent-particle optics (7 atoms, 512 k-points, 130 bands, k·p interpolation between the k-points): 2.2 min on 4 vCPUs (Intel Xeon)."]}}